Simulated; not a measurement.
{"formula": "ScAu2Al4", "space_group": "Pnma", "property": "plasma frequency and Fermi velocity", "method": {"name": "r²SCAN", "program": "The DFT code and BoltzTraP2 26.3.1", "known_error": "In our tests on 28 metals, its plasma frequencies missed the measured ones by 13% in the median and were mostly too high, most of all in the magnets Fe and FeSn, at 1.7 and 2.6 times the measured."}, "notes": ["BoltzTraP2 interpolated the bands from 1376 irreducible k-points. The sums over the Fermi surface are at 300 K, without spin–orbit coupling. The plasma frequency is Drude's, unscreened. All electrons are taken to have one mean free path λ, which isn't calculated. Correlations that make electrons heavier are left out."], "structure": {"cell": {"a": 16.788, "b": 4.201, "c": 6.948}, "sites": [["Sc", "4c", 0.142, 0.25, 0.023], ["Au", "4c", 0.2169, 0.25, 0.551], ["Au", "4c", 0.4632, 0.25, 0.7493], ["Al", "4c", 0.0648, 0.25, 0.4702], ["Al", "4c", 0.3087, 0.25, 0.2511], ["Al", "4c", 0.3151, 0.25, 0.8403], ["Al", "4c", 0.4647, 0.25, 0.3747]], "relaxed_in": "r²SCAN", "starting_structure": "a calculated one from the Alexandria database"}, "values": {"plasma_frequency_eV": 3.3, "rms_fermi_velocity_1e5_m_per_s": 5.28, "resistivity_times_mean_free_path_1e-16_ohm_m2": 25.5, "lowest_plasma_frequency_eV": 1.99, "highest_plasma_frequency_eV": 4.61, "resistivity_times_mean_free_path_along_best_axis_1e-16_ohm_m2": 13.0, "resistivity_times_mean_free_path_along_worst_axis_1e-16_ohm_m2": 67.6}, "ground_state": {"method": "r²SCAN", "program": "dft", "energy_above_hull_meV_per_atom": 22, "magnetic_order": "none"}, "notes_on_the_results": {"notes": ["The plasma frequency is 4.61 eV along b, 2.72 along c and 1.99 along a, with a root mean square of 3.30. On their own k-mesh, these sums have 0.26 states per eV and atom at the Fermi level.", "The resistivity times λ is 13.0 × 10⁻¹⁶ Ω m² along b, 38.7 along c and 67.6 along a, with a harmonic mean of 25.5."]}, "run_times": {"this_property": ["r²SCAN single point with band energies, 10 runs (28 atoms, 100 k-points): from 29 s (bands at 42 k-points) to 1.9 min (bands at 688 k-points) on 16 vCPUs, summing to 12 min.", "BoltzTraP2, band interpolation and Boltzmann transport, 5 runs (28 atoms, 10 bands): from 3 s (42 irreducible k-points) to 12 s (1,376 irreducible k-points) on 4 vCPUs (AMD EPYC), summing to 30 s.", "Together these used 3.1 vCPU-hours."]}}